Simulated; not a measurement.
{"material": "VH₂ on GaAs(001)", "family": "metallic compounds on III–V and II–VI semiconductors", "design": {"semiconductor": "GaAs", "face": "(001)", "contact": "VH2"}, "name": "VH₂ on GaAs(001)", "semiconductor": "GaAs", "semiconductor_face": "(001)", "contact": "VH2", "contact_structure": "relaxed from COD 1538936", "contact_space_group": "Fm-3m", "spin": "none, so any magnetic order is left out", "terminating_element": null, "segregated_element": null, "method": "Periodic cells of alternating semiconductor and contact, each with two interfaces and its own orientation of the contact, which takes the strain. The learned potential PET-MAD chose each cell's endings and arrangement. Our DFT code then relaxed all but the semiconductor's middle in r²SCAN (PAW, 480 eV). A barrier joins r²SCAN's Fermi level to the bulk's HSE06 band edges through the electrostatic potential in that middle, with spin–orbit coupling in the valence edge. It and the interface energy are means of the cell's two interfaces. The interface energy is against the bulk semiconductor and the strained contact, whose strain energy is the learned potential's, at the chemical potentials given, which are in the middle of any range that is left free, and against the pure element for any added atoms. That with no reservoir has each cell at the potentials that favour it least, of those that the two crystals allow. A relaxation has settled once its forces are under 0.12 eV/Å and the next step promises under 0.03 eV, or once they are under 0.35 eV/Å and two steps have gained under 0.03 eV.", "check_against_measurements": {"summary": "This method failed its comparison with measurements on such contacts. Against 47 published barriers of cleanly laid contacts on III–V crystals, nearly all pure metals and two on an antimony-covered face, it was 0.30 eV off (root mean square), and 0.19 eV too low on average. The difference between two contacts on one crystal was 0.22 eV off, which is worse than the 0.17 eV of predicting none, though the difference between two semiconductors under one metal did beat that. These compounds, the ordered alloys and interface energies are unchecked. So these values are this method's, and aren't known to be a real contact's.", "properties": {}}, "notes": ["arsenic's chemical potential is against its layers as r²SCAN relaxed them, which lie much further apart than in grey arsenic", "every interface is clean and at 0 K; the search lets the outer 3 to 4 Å of each crystal mix, which for a reactive metal can take up most or all of the contact, as that may be only 11 Å thick", "the search is short and can miss the lowest arrangement, and the barriers have no image lowering or band bending", "the k-mesh is shifted to leave out the zone's centre, so states at a band's very edge aren't sampled; a negative barrier means that the Fermi level lies in the band, and its size is rough", "VASP supplied the band edges' small steps from the k-mesh to the true extrema, and the spin–orbit shift"], "caution": "Some of these results are doubtful; see the notes after them.", "electron_barrier_eV": 0.41, "hole_barrier_eV": 0.82, "hse06_band_gap_eV": 1.23, "interface_energy_J_per_m2": 1.23, "interface_energy_with_no_reservoir_J_per_m2": 1.74, "values_are": "means over the cells", "cells_without_a_result": 0, "barrier_standard_error_eV": 0.11, "barrier_standard_error_is": "from these cells' scatter", "chemical_potentials_against_the_elements_eV": {"Ga": -0.45, "As": -0.45, "V": -0.35, "H": -0.18}, "cells": [{"contact_face": "(100)", "contact_strains_percent": [0.9, 0.9], "area_angstrom2": 80.4, "formula": "H109As47Ga40V64", "electron_barrier_eV": 0.61, "hole_barrier_eV": 0.62, "interface_energy_J_per_m2": 1.27, "k_mesh": [4, 4, 1], "largest_force_eV_per_angstrom": 0.076, "relaxation_settled": true, "thickest_mixed_layer_angstrom": 0.0, "contact_atoms": 173, "contact_atoms_over_3.6_angstrom_from_the_semiconductors": 111, "structure_from_the_learned_potential": {"lattice_angstrom": [[4.01, 8.019, 0.0], [-8.019, 4.01, 0.0], [2.017, -1.997, 38.925]], "species": ["H", "H", "H", "H", "H", "H", "H", "H", "H", "H", "H", "H", "H", "H", "H", "H", "H", "H", "V", "V", "V", "V", "V", "V", "V", "V", "V", "H", "H", "H", "H", "H", "H", "H", "H", "H", "H", "H", "H", "H", "H", "H", "V", "V", "V", "V", "V", "V", "V", "V", "V", "H", "H", "H", "V", "H", "As", "As", "As", "As", "As", "Ga", "Ga", "Ga", "Ga", "Ga", "As", "As", "As", "As", "As", "Ga", "Ga", "Ga", "Ga", "Ga", "As", "As", "As", "As", "As", "Ga", "Ga", "Ga", "Ga", "Ga", "As", "As", "As", "As", "As", "Ga", "Ga", "Ga", "Ga", "Ga", "As", "As", "As", "As", "As", "Ga", "Ga", "Ga", "Ga", "Ga", "As", "As", "As", "As", "As", "Ga", "Ga", "Ga", "Ga", "Ga", "As", "As", "As", "As", "As", "Ga", "Ga", "Ga", "Ga", "Ga", "As", "As", "As", "As", "As", "Ga", "Ga", "Ga", "Ga", "Ga", "As", "As", "As", "As", "As", "As", "As", "V", "V", "V", "V", "V", "V", "V", "V", "V", "H", "H", "H", "H", "H", "H", "H", "H", "H", "H", "H", "H", "H", "H", "H", "H", "H", "H", "V", "V", "V", "V", "V", "V", "V", "V", "V", "H", "H", "H", "H", "H", "H", "H", "H", "H", "H", "H", "H", "H", "H", "H", "H", "H", "H", "V", "V", "V", "V", "V", "V", "V", "V", "V", "H", "H", "H", "H", "H", "H", "H", "H", "H", "H", "H", "H", "H", "H", "H", "H", "H", "H", "V", "V", "V", "V", "V", "V", "V", "V", "V", "H", "H", "H", "H", "H", "H", "H", "H", "H", "H", "H", "H", "H", "H", "H", "H", "H", "H", "V", "V", "V", "V", "V", "V", "V", "V", "V"], "cartesian_positions_angstrom": [[-5.986, 5.047, -16.296], [-0.675, 2.405, -16.265], [0.014, 0.357, -16.262], [-5.341, 3.052, -16.244], [-3.318, 3.716, -16.233], [1.383, 3.105, -16.246], [-3.326, 10.4, -16.242], [-3.987, 5.752, -16.236], [2.021, 7.714, -16.229], [2.675, 5.699, -16.219], [-0.654, 9.062, -16.211], [0.022, 7.05, -16.209], [-2.664, 8.371, -16.209], [0.707, 5.056, -16.208], [-4.663, 7.717, -16.212], [-1.981, 6.397, -16.187], [-2.66, 1.724, -16.187], [-1.301, 4.403, -16.182], [0.725, 1.763, -15.313], [-4.672, 4.425, -15.24], [-2.01, 9.729, -15.198], [3.36, 7.031, -15.196], [0.694, 8.393, -15.164], [-1.982, 3.073, -15.154], [-0.619, 5.72, -15.144], [2.035, 4.366, -15.143], [-3.349, 7.061, -15.137], [-0.532, 2.503, -14.301], [0.086, 0.37, -14.299], [-6.01, 5.146, -14.252], [-3.332, 3.77, -14.248], [-5.368, 3.114, -14.224], [-0.681, 9.018, -14.165], [2.003, 7.598, -14.155], [-1.909, 6.481, -14.14], [-2.582, 8.357, -14.112], [-3.346, 10.425, -14.117], [0.765, 5.126, -14.101], [-4.077, 5.699, -14.094], [2.703, 5.71, -14.072], [0.044, 7.055, -14.05], [-4.749, 7.626, -14.06], [-1.335, 1.113, -13.523], [-4.002, 2.406, -13.305], [-2.564, 5.079, -13.266], [0.214, 3.68, -13.208], [-6.65, 3.865, -13.164], [-3.932, 9.005, -13.09], [-1.258, 7.746, -12.949], [-5.565, 6.279, -12.927], [1.444, 6.386, -12.874], [1.756, 3.781, -12.388], [-5.412, 4.653, -12.248], [-3.412, 3.808, -12.213], [-1.834, 3.021, -11.97], [2.882, 5.832, -11.955], [0.95, 8.676, -11.845], [-2.058, 9.937, -11.772], [-0.612, 5.516, -11.646], [0.243, 1.605, -11.641], [-3.485, 6.892, -11.646], [1.79, 6.061, -10.269], [-5.815, 6.077, -10.161], [-2.086, 6.127, -9.734], [-2.952, 1.814, -9.572], [-1.377, 10.049, -9.467], [2.013, 4.066, -8.721], [-2.06, 3.949, -8.614], [1.992, 7.881, -8.5], [-5.964, 4.161, -8.525], [-1.974, 8.032, -8.281], [0.017, 3.978, -7.223], [-8.002, 4.039, -7.13], [-4.099, 8.06, -7.095], [-4.006, 4.06, -7.068], [0.067, 7.925, -6.957], [-3.996, 2.01, -5.674], [-4.018, 6.053, -5.664], [-4.014, 10.058, -5.686], [-0.003, 2.023, -5.712], [0.004, 5.905, -5.652], [2.005, 6.015, -4.253], [-2.005, 2.005, -4.253], [-2.005, 6.015, -4.253], [-2.005, 10.024, -4.253], [-6.015, 6.015, -4.253], [2.005, 8.019, -2.835], [-2.005, 4.01, -2.835], [-2.005, 8.019, -2.835], [-6.015, 4.01, -2.835], [2.005, 4.01, -2.835], [-4.01, 8.019, -1.418], [4.01, 8.019, -1.418], [0.0, 4.01, -1.418], [0.0, 8.019, -1.418], [-4.01, 4.01, -1.418], [-4.01, 10.024, 0.0], [0.0, 2.005, 0.0], [0.0, 6.015, 0.0], [-4.01, 2.005, 0.0], [-4.01, 6.015, 0.0], [-2.005, 6.015, 1.418], [-2.005, 10.024, 1.418], [-6.015, 6.015, 1.418], [2.005, 6.015, 1.418], [-2.005, 2.005, 1.418], [-2.005, 8.019, 2.835], [-6.015, 4.01, 2.835], [2.005, 4.01, 2.835], [2.005, 8.019, 2.835], [-2.005, 4.01, 2.835], [0.0, 4.01, 4.253], [0.0, 8.019, 4.253], [-4.01, 4.01, 4.253], [-4.01, 8.019, 4.253], [0.0, 0.0, 4.253], [0.014, 6.004, 5.68], [-4.011, 2.012, 5.667], [-4.114, 6.008, 5.662], [-3.963, 10.029, 5.668], [0.044, 2.007, 5.718], [-2.091, 6.016, 6.961], [-2.001, 2.056, 7.046], [2.072, 5.987, 7.075], [-1.973, 10.058, 7.121], [-6.024, 5.993, 7.264], [2.016, 8.055, 8.415], [-2.027, 7.976, 8.403], [-2.062, 4.075, 8.44], [-5.994, 8.071, 8.658], [-5.986, 3.914, 8.747], [0.009, 7.349, 9.536], [-0.104, 4.909, 9.59], [3.862, 7.86, 9.953], [-3.884, 8.008, 9.982], [-3.86, 4.078, 10.135], [-4.194, 6.267, 11.78], [-2.884, 2.437, 11.827], [2.692, 6.32, 11.843], [-2.616, 9.245, 11.872], [-1.002, 4.912, 11.912], [0.231, 1.166, 11.95], [0.004, 7.75, 11.944], [-2.046, 7.008, 13.183], [2.062, 8.421, 13.245], [-3.223, 4.422, 13.241], [-4.552, 8.44, 13.318], [-0.774, 2.982, 13.35], [-3.411, 11.065, 13.371], [-0.655, 9.689, 13.388], [0.724, 5.786, 13.406], [-5.959, 5.747, 13.48], [-3.982, 3.095, 14.316], [0.02, 4.357, 14.339], [-4.576, 5.026, 14.343], [2.076, 5.039, 14.348], [-2.01, 10.424, 14.357], [-2.625, 5.736, 14.361], [-0.688, 6.419, 14.366], [-1.353, 8.32, 14.369], [-3.275, 7.716, 14.369], [-5.277, 7.13, 14.37], [0.642, 2.402, 14.377], [0.722, 9.051, 14.384], [-6.679, 4.367, 14.391], [1.394, 7.137, 14.402], [3.318, 7.751, 14.417], [-2.018, 3.738, 14.417], [-1.361, 1.658, 14.427], [-3.99, 9.728, 14.438], [1.362, 3.72, 15.373], [-5.312, 3.734, 15.376], [0.02, 7.736, 15.429], [-3.956, 6.398, 15.426], [-1.312, 5.07, 15.429], [-2.668, 2.392, 15.433], [-2.644, 9.054, 15.447], [2.696, 6.401, 15.453], [-0.002, 1.047, 15.478], [0.03, 4.385, 16.447], [-1.98, 10.418, 16.448], [-5.317, 7.068, 16.442], [-3.997, 3.07, 16.453], [-4.647, 5.057, 16.448], [2.029, 5.042, 16.452], [-6.648, 4.385, 16.456], [0.695, 2.398, 16.46], [0.693, 9.064, 16.47], [-2.639, 5.728, 16.468], [-0.644, 6.4, 16.467], [-1.982, 3.727, 16.467], [-1.309, 8.395, 16.473], [1.356, 7.075, 16.474], [-3.313, 7.725, 16.471], [-3.981, 9.735, 16.473], [-1.336, 1.726, 16.483], [3.354, 7.727, 16.49], [2.02, 8.406, 17.513], [-3.312, 11.078, 17.498], [-0.646, 9.747, 17.5], [0.694, 5.726, 17.497], [-4.657, 8.399, 17.492], [-1.975, 7.065, 17.508], [-0.642, 3.063, 17.497], [-5.987, 5.734, 17.486], [-3.319, 4.395, 17.497], [-0.637, 6.395, 18.543], [2.032, 5.06, 18.54], [-3.317, 7.734, 18.54], [-1.979, 3.728, 18.54], [0.698, 2.39, 18.538], [-4.654, 5.064, 18.535], [0.686, 9.074, 18.546], [3.368, 7.734, 18.547], [-1.979, 10.409, 18.539], [-1.308, 1.722, 18.546], [-6.657, 4.397, 18.537], [-3.983, 3.057, 18.539], [1.361, 7.058, 18.547], [-3.987, 9.736, 18.54], [-1.307, 8.402, 18.543], [0.031, 4.39, 18.54], [-5.323, 7.063, 18.537], [-2.644, 5.724, 18.545], [2.698, 6.399, 19.586], [-2.65, 9.072, 19.581], [0.028, 7.732, 19.587], [1.364, 3.73, 19.583], [-3.985, 6.403, 19.582], [-1.302, 5.062, 19.587], [0.028, 1.058, 19.588], [-5.323, 3.732, 19.58], [-2.642, 2.392, 19.584], [0.034, 4.398, 20.633], [-5.314, 7.075, 20.625], [-2.642, 5.738, 20.617], [-1.304, 1.726, 20.632], [-6.656, 4.4, 20.623], [-3.982, 3.059, 20.608], [1.363, 7.062, 20.635], [-3.984, 9.735, 20.623], [-1.316, 8.39, 20.616], [3.367, 7.736, 20.628], [-1.986, 10.409, 20.614], [0.706, 9.064, 20.621], [2.034, 5.061, 20.633], [-3.312, 7.732, 20.626], [-0.634, 6.392, 20.633], [0.696, 2.392, 20.629], [-4.655, 5.068, 20.619], [-1.963, 3.72, 20.624], [-4.644, 8.404, 21.67], [-1.978, 7.059, 21.67], [0.696, 5.727, 21.687], [-5.988, 5.753, 21.672], [-3.303, 4.409, 21.648], [-0.625, 3.067, 21.682], [-3.323, 11.079, 21.667], [-0.644, 9.731, 21.641], [2.041, 8.404, 21.682]]}, "structure_relaxed_in_r2scan": {"lattice_angstrom": [[4.01, 8.019, 0.0], [-8.019, 4.01, 0.0], [1.999, -1.999, 38.863]], "species": ["H", "H", "H", "H", "H", "H", "H", "H", "H", "H", "H", "H", "H", "H", "H", "H", "H", "H", "V", "V", "V", "V", "V", "V", "V", "V", "V", "H", "H", "H", "H", "H", "H", "H", "H", "H", "H", "H", "H", "H", "H", "H", "V", "V", "V", "V", "V", "V", "V", "V", "V", "H", "H", "H", "V", "H", "As", "As", "As", "As", "As", "Ga", "Ga", "Ga", "Ga", "Ga", "As", "As", "As", "As", "As", "Ga", "Ga", "Ga", "Ga", "Ga", "As", "As", "As", "As", "As", "Ga", "Ga", "Ga", "Ga", "Ga", "As", "As", "As", "As", "As", "Ga", "Ga", "Ga", "Ga", "Ga", "As", "As", "As", "As", "As", "Ga", "Ga", "Ga", "Ga", "Ga", "As", "As", "As", "As", "As", "Ga", "Ga", "Ga", "Ga", "Ga", "As", "As", "As", "As", "As", "Ga", "Ga", "Ga", "Ga", "Ga", "As", "As", "As", "As", "As", "Ga", "Ga", "Ga", "Ga", "Ga", "As", "As", "As", "As", "As", "As", "As", "V", "V", "V", "V", "V", "V", "V", "V", "V", "H", "H", "H", "H", "H", "H", "H", "H", "H", "H", "H", "H", "H", "H", "H", "H", "H", "H", "V", "V", "V", "V", "V", "V", "V", "V", "V", "H", "H", "H", "H", "H", "H", "H", "H", "H", "H", "H", "H", "H", "H", "H", "H", "H", "H", "V", "V", "V", "V", "V", "V", "V", "V", "V", "H", "H", "H", "H", "H", "H", "H", "H", "H", "H", "H", "H", "H", "H", "H", "H", "H", "H", "V", "V", "V", "V", "V", "V", "V", "V", "V", "H", "H", "H", "H", "H", "H", "H", "H", "H", "H", "H", "H", "H", "H", "H", "H", "H", "H", "V", "V", "V", "V", "V", "V", "V", "V", "V"], "cartesian_positions_angstrom": [[-5.961, 5.038, -16.271], [-0.666, 2.411, -16.252], [0.029, 0.34, -16.26], [-5.332, 3.051, -16.226], [-3.306, 3.714, -16.211], [1.405, 3.107, -16.212], [-3.299, 10.405, -16.213], [-3.976, 5.762, -16.195], [2.019, 7.717, -16.197], [2.679, 5.694, -16.189], [-0.645, 9.065, -16.185], [0.034, 7.052, -16.159], [-2.645, 8.371, -16.172], [0.713, 5.062, -16.17], [-4.65, 7.712, -16.169], [-1.963, 6.408, -16.148], [-2.655, 1.728, -16.152], [-1.276, 4.412, -16.139], [0.731, 1.738, -15.337], [-4.656, 4.415, -15.215], [-1.989, 9.729, -15.179], [3.373, 7.023, -15.2], [0.682, 8.395, -15.144], [-1.961, 3.066, -15.127], [-0.604, 5.739, -15.119], [2.049, 4.374, -15.133], [-3.331, 7.074, -15.103], [-0.49, 2.506, -14.311], [0.082, 0.374, -14.286], [-6.005, 5.166, -14.235], [-3.319, 3.788, -14.229], [-5.37, 3.123, -14.195], [-0.66, 9.044, -14.12], [2.016, 7.608, -14.147], [-1.902, 6.461, -14.079], [-2.563, 8.352, -14.076], [-3.332, 10.405, -14.11], [0.775, 5.134, -14.069], [-4.073, 5.702, -14.054], [2.713, 5.703, -14.061], [0.066, 7.064, -14.022], [-4.768, 7.588, -14.026], [-1.345, 1.136, -13.551], [-4.0, 2.456, -13.281], [-2.581, 5.06, -13.211], [0.208, 3.678, -13.214], [-6.64, 3.872, -13.186], [-3.942, 8.964, -13.132], [-1.249, 7.754, -12.944], [-5.559, 6.266, -12.898], [1.463, 6.407, -12.896], [1.724, 3.723, -12.329], [-5.386, 4.651, -12.232], [-3.403, 3.832, -12.08], [-1.812, 3.042, -11.954], [2.876, 5.758, -11.944], [0.973, 8.683, -11.84], [-2.069, 9.949, -11.8], [-0.555, 5.498, -11.644], [0.237, 1.558, -11.634], [-3.517, 6.854, -11.628], [1.801, 6.104, -10.253], [-5.846, 6.088, -10.163], [-2.068, 6.134, -9.763], [-2.973, 1.819, -9.572], [-1.376, 10.05, -9.492], [2.006, 4.085, -8.727], [-2.068, 3.969, -8.615], [1.986, 7.902, -8.478], [-5.983, 4.164, -8.534], [-1.98, 8.035, -8.286], [0.011, 3.979, -7.232], [-7.998, 4.043, -7.125], [-4.103, 8.058, -7.103], [-4.018, 4.058, -7.073], [0.051, 7.924, -6.948], [-4.0, 2.012, -5.668], [-4.02, 6.056, -5.661], [-4.014, 10.056, -5.686], [-0.003, 2.029, -5.706], [-0.001, 5.899, -5.647], [2.005, 6.015, -4.253], [-2.005, 2.005, -4.253], [-2.005, 6.015, -4.253], [-2.005, 10.024, -4.253], [-6.015, 6.015, -4.253], [2.005, 8.019, -2.835], [-2.005, 4.01, -2.835], [-2.005, 8.019, -2.835], [-6.015, 4.01, -2.835], [2.005, 4.01, -2.835], [-4.01, 8.019, -1.418], [4.01, 8.019, -1.418], [0.0, 4.01, -1.418], [0.0, 8.019, -1.418], [-4.01, 4.01, -1.418], [-4.01, 10.024, 0.0], [0.0, 2.005, 0.0], [0.0, 6.015, 0.0], [-4.01, 2.005, 0.0], [-4.01, 6.015, 0.0], [-2.005, 6.015, 1.418], [-2.005, 10.024, 1.418], [-6.015, 6.015, 1.418], [2.005, 6.015, 1.418], [-2.005, 2.005, 1.418], [-2.005, 8.019, 2.835], [-6.015, 4.01, 2.835], [2.005, 4.01, 2.835], [2.005, 8.019, 2.835], [-2.005, 4.01, 2.835], [0.0, 4.01, 4.253], [0.0, 8.019, 4.253], [-4.01, 4.01, 4.253], [-4.01, 8.019, 4.253], [0.0, 0.0, 4.253], [0.028, 6.01, 5.672], [-4.012, 2.011, 5.665], [-4.111, 6.013, 5.653], [-3.96, 10.031, 5.668], [0.039, 2.011, 5.704], [-2.077, 6.024, 6.95], [-1.998, 2.058, 7.048], [2.078, 5.992, 7.092], [-1.969, 10.058, 7.129], [-6.027, 5.994, 7.252], [2.034, 8.073, 8.428], [-2.025, 7.979, 8.407], [-2.062, 4.086, 8.421], [-5.993, 8.055, 8.657], [-5.979, 3.936, 8.727], [0.022, 7.342, 9.548], [-0.102, 4.904, 9.599], [3.889, 7.864, 9.985], [-3.888, 8.015, 10.008], [-3.865, 4.141, 10.128], [-4.219, 6.27, 11.802], [-2.961, 2.456, 11.786], [2.68, 6.29, 11.845], [-2.61, 9.256, 11.871], [-1.0, 4.89, 11.916], [0.255, 1.144, 11.994], [0.011, 7.743, 11.969], [-2.035, 7.022, 13.181], [2.062, 8.383, 13.268], [-3.19, 4.443, 13.261], [-4.549, 8.435, 13.337], [-0.837, 2.952, 13.37], [-3.435, 11.052, 13.402], [-0.64, 9.692, 13.444], [0.701, 5.776, 13.476], [-5.961, 5.745, 13.545], [-3.96, 3.107, 14.317], [-0.011, 4.337, 14.348], [-4.547, 5.042, 14.342], [2.087, 5.043, 14.352], [-2.02, 10.417, 14.36], [-2.614, 5.764, 14.34], [-0.712, 6.415, 14.363], [-1.367, 8.315, 14.36], [-3.272, 7.705, 14.345], [-5.254, 7.132, 14.367], [0.61, 2.388, 14.377], [0.738, 9.041, 14.37], [-6.706, 4.361, 14.397], [1.405, 7.128, 14.405], [3.315, 7.75, 14.417], [-2.027, 3.734, 14.418], [-1.371, 1.621, 14.413], [-3.997, 9.718, 14.434], [1.368, 3.705, 15.356], [-5.326, 3.742, 15.354], [0.023, 7.727, 15.417], [-3.952, 6.402, 15.444], [-1.327, 5.065, 15.434], [-2.651, 2.375, 15.429], [-2.664, 9.046, 15.443], [2.712, 6.402, 15.464], [-0.009, 1.04, 15.494], [0.026, 4.372, 16.441], [-1.994, 10.424, 16.436], [-5.32, 7.071, 16.445], [-3.993, 3.079, 16.433], [-4.65, 5.053, 16.441], [2.038, 5.032, 16.446], [-6.645, 4.382, 16.457], [0.694, 2.403, 16.456], [0.704, 9.052, 16.457], [-2.644, 5.723, 16.46], [-0.652, 6.399, 16.456], [-1.985, 3.72, 16.461], [-1.317, 8.384, 16.454], [1.36, 7.079, 16.466], [-3.316, 7.728, 16.466], [-3.979, 9.731, 16.48], [-1.337, 1.722, 16.48], [3.354, 7.727, 16.49], [2.029, 8.401, 17.518], [-3.32, 11.08, 17.507], [-0.646, 9.74, 17.481], [0.695, 5.726, 17.491], [-4.649, 8.393, 17.505], [-1.987, 7.056, 17.5], [-0.645, 3.053, 17.505], [-5.988, 5.731, 17.49], [-3.318, 4.396, 17.5], [-0.641, 6.393, 18.528], [2.027, 5.058, 18.532], [-3.314, 7.731, 18.533], [-1.979, 3.73, 18.53], [0.698, 2.392, 18.532], [-4.655, 5.064, 18.522], [0.684, 9.073, 18.526], [3.365, 7.733, 18.545], [-1.976, 10.405, 18.521], [-1.31, 1.722, 18.538], [-6.658, 4.4, 18.528], [-3.987, 3.054, 18.518], [1.36, 7.057, 18.533], [-3.989, 9.738, 18.534], [-1.309, 8.401, 18.522], [0.03, 4.392, 18.53], [-5.329, 7.064, 18.53], [-2.644, 5.724, 18.536], [2.695, 6.395, 19.573], [-2.65, 9.067, 19.56], [0.028, 7.729, 19.56], [1.361, 3.726, 19.57], [-3.986, 6.399, 19.559], [-1.306, 5.06, 19.571], [0.023, 1.058, 19.567], [-5.323, 3.728, 19.553], [-2.643, 2.388, 19.558], [0.031, 4.4, 20.613], [-5.312, 7.075, 20.6], [-2.644, 5.739, 20.599], [-1.305, 1.729, 20.61], [-6.662, 4.399, 20.595], [-3.98, 3.062, 20.573], [1.357, 7.058, 20.605], [-3.989, 9.729, 20.602], [-1.322, 8.38, 20.588], [3.362, 7.738, 20.604], [-1.995, 10.41, 20.581], [0.708, 9.063, 20.583], [2.027, 5.062, 20.609], [-3.316, 7.733, 20.607], [-0.636, 6.394, 20.612], [0.689, 2.392, 20.608], [-4.656, 5.068, 20.587], [-1.965, 3.719, 20.603], [-4.659, 8.404, 21.642], [-1.98, 7.057, 21.65], [0.701, 5.727, 21.65], [-5.982, 5.748, 21.626], [-3.313, 4.403, 21.612], [-0.626, 3.073, 21.65], [-3.334, 11.069, 21.635], [-0.644, 9.727, 21.582], [2.027, 8.394, 21.633]]}}, {"contact_face": "(110)", "contact_strains_percent": [1.6, -4.2], "area_angstrom2": 48.2, "formula": "H64As27Ga24V36", "electron_barrier_eV": 0.29, "hole_barrier_eV": 0.93, "interface_energy_J_per_m2": 1.13, "k_mesh": [6, 4, 1], "largest_force_eV_per_angstrom": 0.067, "relaxation_settled": true, "thickest_mixed_layer_angstrom": 0.0, "contact_atoms": 100, "contact_atoms_over_3.6_angstrom_from_the_semiconductors": 62, "structure_from_the_learned_potential": {"lattice_angstrom": [[4.01, 4.01, 0.0], [-8.019, 4.01, 0.0], [0.994, -0.996, 37.204]], "species": ["H", "H", "H", "H", "V", "V", "V", "V", "H", "H", "H", "H", "H", "H", "V", "H", "H", "V", "H", "H", "H", "H", "V", "V", "V", "V", "H", "H", "V", "V", "H", "H", "As", "As", "As", "Ga", "Ga", "Ga", "As", "As", "As", "Ga", "Ga", "Ga", "As", "As", "As", "Ga", "Ga", "Ga", "As", "As", "As", "Ga", "Ga", "Ga", "As", "As", "As", "Ga", "Ga", "Ga", "As", "As", "As", "Ga", "Ga", "Ga", "As", "As", "As", "Ga", "Ga", "Ga", "As", "As", "As", "Ga", "Ga", "Ga", "As", "As", "As", "H", "H", "V", "V", "H", "H", "V", "V", "V", "V", "H", "H", "H", "H", "V", "H", "H", "V", "H", "H", "H", "H", "H", "H", "V", "V", "V", "V", "H", "H", "H", "H", "V", "V", "V", "V", "H", "H", "H", "H", "H", "H", "H", "H", "V", "V", "V", "V", "H", "H", "H", "H", "H", "H", "H", "H", "V", "V", "V", "V", "H", "H", "H", "H", "H", "H", "H", "H"], "cartesian_positions_angstrom": [[-6.772, 4.765, -15.698], [-5.248, 3.24, -15.698], [-4.756, 6.747, -15.688], [-3.257, 5.268, -15.687], [-0.53, 0.53, -15.642], [-3.47, 3.469, -15.642], [-1.47, 5.481, -15.622], [1.478, 2.527, -15.62], [-1.693, 3.705, -15.548], [1.701, 4.299, -15.548], [0.312, 5.694, -15.534], [-0.305, 2.31, -15.534], [-3.718, 7.724, -14.313], [-4.289, 4.294, -14.31], [-6.01, 4.005, -14.268], [-2.263, 6.271, -14.227], [-5.752, 5.746, -14.221], [-4.006, 6.011, -14.199], [-1.239, 1.28, -14.106], [-2.76, 2.712, -14.109], [-0.752, 4.815, -14.032], [0.761, 3.184, -14.03], [1.013, 4.963, -13.908], [-1.002, 3.039, -13.906], [3.497, 4.228, -12.881], [-3.479, 3.774, -12.882], [-5.26, 3.36, -12.841], [-6.755, 4.642, -12.832], [-1.682, 5.619, -12.692], [1.699, 2.388, -12.68], [-1.781, 3.865, -12.408], [1.793, 4.144, -12.407], [-3.998, 6.01, -11.643], [-0.323, 2.14, -11.398], [-3.688, 1.87, -11.386], [-1.939, 5.988, -10.053], [1.939, 2.017, -10.056], [-2.0, 1.999, -9.657], [-6.014, 4.005, -8.641], [2.026, 3.918, -8.471], [-2.022, 4.09, -8.47], [-7.978, 3.982, -7.106], [-4.05, 4.034, -7.106], [0.001, 4.009, -7.054], [-4.01, 6.012, -5.676], [0.002, 1.982, -5.688], [-4.011, 2.023, -5.688], [-2.005, 2.005, -4.253], [-2.005, 6.015, -4.253], [2.005, 2.005, -4.253], [-2.005, 4.01, -2.835], [-6.015, 4.01, -2.835], [2.005, 4.01, -2.835], [0.0, 0.0, -1.418], [0.0, 4.01, -1.418], [-4.01, 4.01, -1.418], [0.0, 2.005, 0.0], [0.0, 6.015, 0.0], [-4.01, 6.015, 0.0], [-2.005, 6.015, 1.418], [2.005, 2.005, 1.418], [-2.005, 2.005, 1.418], [-6.015, 4.01, 2.835], [2.005, 4.01, 2.835], [-2.005, 4.01, 2.835], [0.0, 4.01, 4.253], [-4.01, 4.01, 4.253], [0.0, 0.0, 4.253], [0.018, 6.012, 5.687], [-4.032, 6.016, 5.686], [-0.002, 2.005, 5.676], [-2.008, 6.018, 7.055], [1.977, 2.049, 7.105], [-1.982, 1.968, 7.106], [-6.104, 4.033, 8.469], [-1.926, 3.991, 8.47], [2.001, 4.012, 8.639], [-4.016, 4.014, 9.66], [-0.027, 4.074, 10.052], [-3.993, 7.96, 10.055], [-4.149, 2.322, 11.388], [-3.865, 5.698, 11.391], [0.004, 2.009, 11.642], [-2.142, 4.223, 12.409], [-5.871, 3.8, 12.422], [-3.619, 7.709, 12.687], [-0.387, 4.326, 12.692], [2.646, 3.271, 12.83], [1.363, 4.756, 12.837], [-5.777, 5.508, 12.877], [-2.235, 2.522, 12.88], [-2.972, 5.007, 13.908], [-5.054, 3.012, 13.911], [-2.823, 6.772, 14.034], [-1.193, 5.257, 14.035], [-4.732, 4.771, 14.106], [-3.297, 3.248, 14.108], [-0.006, 2.006, 14.2], [-0.263, 0.262, 14.224], [0.257, 3.75, 14.23], [2.001, 4.011, 14.265], [1.709, 2.29, 14.312], [-1.72, 1.722, 14.313], [-3.702, 5.704, 15.536], [-4.328, 2.312, 15.534], [-5.722, 3.701, 15.55], [-2.308, 4.319, 15.55], [-3.486, 7.489, 15.621], [-0.534, 4.542, 15.622], [-5.484, 5.48, 15.64], [-2.545, 2.542, 15.64], [0.732, 1.257, 15.688], [-0.744, 2.752, 15.691], [1.238, 4.77, 15.7], [2.761, 3.247, 15.699], [-5.017, 3.006, 17.076], [-0.004, 2.006, 17.139], [-3.013, 5.015, 17.079], [2.0, 4.01, 17.137], [0.22, 3.781, 17.117], [-2.775, 6.778, 17.107], [-1.778, 1.776, 17.119], [-4.774, 4.769, 17.118], [-1.245, 5.249, 17.11], [-0.23, 0.227, 17.115], [-3.258, 3.25, 17.116], [1.77, 2.23, 17.122], [-5.519, 5.513, 18.61], [-0.504, 4.513, 18.602], [-3.514, 7.518, 18.596], [-2.51, 2.507, 18.602], [-4.284, 2.274, 18.585], [0.727, 1.269, 18.622], [-2.278, 4.279, 18.583], [2.732, 3.277, 18.622], [-5.749, 3.738, 18.584], [-0.736, 2.737, 18.624], [-3.746, 5.743, 18.585], [1.269, 4.741, 18.621], [1.999, 4.01, 20.13], [-5.016, 3.008, 20.067], [-0.002, 2.005, 20.126], [-3.01, 5.013, 20.067], [-4.787, 4.786, 20.091], [0.234, 3.771, 20.096], [-2.784, 6.786, 20.083], [-1.765, 1.758, 20.088], [1.762, 2.241, 20.099], [-1.234, 5.236, 20.089], [-0.248, 0.243, 20.087], [-3.239, 3.238, 20.085]]}, "structure_relaxed_in_r2scan": {"lattice_angstrom": [[4.01, 4.01, 0.0], [-8.019, 4.01, 0.0], [0.997, -0.995, 37.269]], "species": ["H", "H", "H", "H", "V", "V", "V", "V", "H", "H", "H", "H", "H", "H", "V", "H", "H", "V", "H", "H", "H", "H", "V", "V", "V", "V", "H", "H", "V", "V", "H", "H", "As", "As", "As", "Ga", "Ga", "Ga", "As", "As", "As", "Ga", "Ga", "Ga", "As", "As", "As", "Ga", "Ga", "Ga", "As", "As", "As", "Ga", "Ga", "Ga", "As", "As", "As", "Ga", "Ga", "Ga", "As", "As", "As", "Ga", "Ga", "Ga", "As", "As", "As", "Ga", "Ga", "Ga", "As", "As", "As", "Ga", "Ga", "Ga", "As", "As", "As", "H", "H", "V", "V", "H", "H", "V", "V", "V", "V", "H", "H", "H", "H", "V", "H", "H", "V", "H", "H", "H", "H", "H", "H", "V", "V", "V", "V", "H", "H", "H", "H", "V", "V", "V", "V", "H", "H", "H", "H", "H", "H", "H", "H", "V", "V", "V", "V", "H", "H", "H", "H", "H", "H", "H", "H", "V", "V", "V", "V", "H", "H", "H", "H", "H", "H", "H", "H"], "cartesian_positions_angstrom": [[-6.771, 4.764, -15.729], [-5.252, 3.238, -15.729], [-4.756, 6.745, -15.722], [-3.256, 5.269, -15.721], [-0.518, 0.527, -15.67], [-3.486, 3.468, -15.673], [-1.471, 5.484, -15.641], [1.479, 2.519, -15.642], [-1.698, 3.702, -15.564], [1.703, 4.304, -15.563], [0.327, 5.684, -15.546], [-0.319, 2.318, -15.547], [-3.749, 7.747, -14.3], [-4.264, 4.266, -14.3], [-6.011, 4.003, -14.306], [-2.247, 6.251, -14.214], [-5.766, 5.764, -14.213], [-4.006, 6.006, -14.245], [-1.215, 1.262, -14.102], [-2.788, 2.735, -14.1], [-0.739, 4.822, -14.026], [0.747, 3.184, -14.028], [1.037, 4.955, -13.966], [-1.03, 3.05, -13.973], [3.441, 4.201, -12.854], [-3.438, 3.804, -12.851], [-5.27, 3.398, -12.804], [-6.754, 4.61, -12.807], [-1.649, 5.598, -12.698], [1.656, 2.412, -12.696], [-1.754, 3.861, -12.34], [1.76, 4.148, -12.336], [-4.006, 6.006, -11.644], [-0.29, 2.065, -11.358], [-3.715, 1.934, -11.355], [-1.979, 5.986, -10.052], [1.982, 2.025, -10.052], [-2.001, 2.001, -9.65], [-6.013, 4.006, -8.619], [2.032, 3.92, -8.456], [-2.029, 4.092, -8.455], [-7.972, 3.986, -7.098], [-4.055, 4.029, -7.098], [0.002, 4.008, -7.061], [-4.01, 6.012, -5.662], [0.0, 1.988, -5.674], [-4.01, 2.018, -5.673], [-2.005, 2.005, -4.253], [-2.005, 6.015, -4.253], [2.005, 2.005, -4.253], [-2.005, 4.01, -2.835], [-6.015, 4.01, -2.835], [2.005, 4.01, -2.835], [0.0, 0.0, -1.418], [0.0, 4.01, -1.418], [-4.01, 4.01, -1.418], [0.0, 2.005, 0.0], [0.0, 6.015, 0.0], [-4.01, 6.015, 0.0], [-2.005, 6.015, 1.418], [2.005, 2.005, 1.418], [-2.005, 2.005, 1.418], [-6.015, 4.01, 2.835], [2.005, 4.01, 2.835], [-2.005, 4.01, 2.835], [0.0, 4.01, 4.253], [-4.01, 4.01, 4.253], [0.0, 0.0, 4.253], [0.015, 6.014, 5.671], [-4.026, 6.015, 5.671], [-0.0, 2.005, 5.658], [-2.005, 6.015, 7.056], [1.982, 2.053, 7.094], [-1.983, 1.958, 7.093], [-6.102, 4.036, 8.447], [-1.919, 3.985, 8.447], [2.005, 4.011, 8.613], [-4.011, 4.011, 9.639], [-0.026, 4.037, 10.044], [-3.985, 7.994, 10.046], [-4.085, 2.304, 11.349], [-3.932, 5.716, 11.351], [0.002, 2.007, 11.63], [-2.144, 4.26, 12.325], [-5.874, 3.76, 12.323], [-3.6, 7.666, 12.683], [-0.41, 4.365, 12.683], [2.609, 3.269, 12.786], [1.401, 4.75, 12.784], [-5.816, 5.445, 12.829], [-2.203, 2.574, 12.829], [-2.961, 4.984, 13.958], [-5.06, 3.036, 13.949], [-2.824, 6.76, 14.013], [-1.187, 5.271, 14.012], [-4.752, 4.795, 14.084], [-3.269, 3.225, 14.082], [-0.002, 2.005, 14.231], [-0.245, 0.246, 14.198], [0.242, 3.763, 14.199], [2.003, 4.009, 14.288], [1.74, 2.26, 14.28], [-1.744, 1.748, 14.281], [-3.691, 5.693, 15.529], [-4.334, 2.328, 15.527], [-5.715, 3.704, 15.545], [-2.306, 4.314, 15.546], [-3.491, 7.49, 15.624], [-0.523, 4.539, 15.626], [-5.48, 5.491, 15.655], [-2.543, 2.528, 15.655], [0.739, 1.255, 15.705], [-0.743, 2.755, 15.705], [1.241, 4.771, 15.712], [2.765, 3.249, 15.712], [-5.019, 3.005, 17.09], [-0.001, 2.006, 17.173], [-3.005, 5.014, 17.087], [2.002, 4.008, 17.153], [0.214, 3.79, 17.133], [-2.778, 6.782, 17.11], [-1.784, 1.783, 17.139], [-4.772, 4.774, 17.129], [-1.236, 5.246, 17.112], [-0.22, 0.221, 17.131], [-3.253, 3.246, 17.128], [1.781, 2.225, 17.141], [-5.518, 5.513, 18.633], [-0.503, 4.511, 18.627], [-3.51, 7.516, 18.62], [-2.506, 2.509, 18.626], [-4.289, 2.28, 18.605], [0.723, 1.277, 18.658], [-2.282, 4.286, 18.594], [2.73, 3.283, 18.645], [-5.74, 3.734, 18.605], [-0.728, 2.733, 18.656], [-3.737, 5.738, 18.594], [1.276, 4.736, 18.647], [2.001, 4.006, 20.158], [-5.015, 3.007, 20.099], [-0.0, 2.009, 20.163], [-3.01, 5.012, 20.078], [-4.795, 4.795, 20.122], [0.233, 3.779, 20.14], [-2.788, 6.794, 20.111], [-1.768, 1.762, 20.124], [1.767, 2.236, 20.141], [-1.225, 5.228, 20.12], [-0.24, 0.242, 20.124], [-3.232, 3.231, 20.112]]}}, {"contact_face": "(100)", "contact_strains_percent": [-4.2, -4.2], "area_angstrom2": 64.3, "formula": "H97As36Ga32V57", "electron_barrier_eV": 0.17, "hole_barrier_eV": 1.06, "interface_energy_J_per_m2": 1.12, "rough_electron_barriers_at_the_semiconductors_upper_and_lower_faces_from_the_field_in_its_middle_eV": [0.26, 0.07], "k_mesh": [4, 4, 1], "largest_force_eV_per_angstrom": 0.22, "relaxation_settled": true, "thickest_mixed_layer_angstrom": 0.1, "contact_atoms": 154, "contact_atoms_over_3.6_angstrom_from_the_semiconductors": 104, "structure_from_the_learned_potential": {"lattice_angstrom": [[8.019, 0.0, 0.0], [0.0, 8.019, 0.0], [-1.999, -1.937, 39.122]], "species": ["H", "H", "H", "H", "H", "H", "H", "H", "H", "H", "H", "H", "H", "H", "H", "H", "V", "V", "V", "V", "V", "V", "V", "V", "H", "H", "H", "H", "H", "H", "H", "H", "H", "H", "H", "H", "H", "H", "H", "V", "V", "V", "V", "V", "V", "V", "V", "H", "As", "As", "As", "V", "As", "Ga", "Ga", "Ga", "Ga", "As", "As", "As", "As", "Ga", "Ga", "Ga", "Ga", "As", "As", "As", "As", "Ga", "Ga", "Ga", "Ga", "As", "As", "As", "As", "Ga", "Ga", "Ga", "Ga", "As", "As", "As", "As", "Ga", "Ga", "Ga", "Ga", "As", "As", "As", "As", "Ga", "Ga", "Ga", "Ga", "As", "As", "As", "As", "Ga", "Ga", "Ga", "Ga", "As", "As", "As", "As", "Ga", "Ga", "Ga", "Ga", "As", "As", "As", "As", "H", "H", "H", "H", "V", "V", "V", "V", "V", "V", "V", "V", "H", "H", "H", "H", "H", "H", "H", "H", "H", "H", "H", "H", "H", "V", "V", "V", "V", "V", "V", "V", "V", "H", "H", "H", "H", "H", "H", "H", "H", "H", "H", "H", "H", "H", "H", "H", "H", "V", "V", "V", "V", "V", "V", "V", "V", "H", "H", "H", "H", "H", "H", "H", "H", "H", "H", "H", "H", "H", "H", "H", "H", "V", "V", "V", "V", "V", "V", "V", "V", "H", "H", "H", "H", "H", "H", "H", "H", "H", "H", "H", "H", "H", "H", "H", "H", "V", "V", "V", "V", "V", "V", "V", "V"], "cartesian_positions_angstrom": [[4.956, 2.965, -16.384], [7.015, 1.003, -16.381], [4.958, 5.016, -16.381], [2.967, 4.99, -16.37], [0.984, 4.99, -16.372], [2.968, 2.991, -16.369], [7.014, 6.99, -16.377], [4.974, 0.995, -16.374], [7.018, 2.957, -16.377], [7.016, 5.018, -16.374], [0.97, 2.979, -16.363], [4.98, 7.001, -16.366], [1.018, 7.038, -16.336], [1.01, 0.951, -16.332], [2.946, 7.033, -16.332], [2.948, 0.957, -16.33], [5.982, 3.983, -15.356], [6.028, 0.013, -15.328], [3.937, 6.013, -15.28], [1.969, 3.987, -15.276], [0.032, 6.023, -15.275], [3.943, 1.978, -15.271], [8.019, 1.938, -15.25], [1.979, 8.007, -15.117], [7.001, 4.987, -14.294], [7.0, 2.983, -14.277], [4.952, 4.961, -14.271], [4.988, 0.959, -14.268], [4.988, 7.012, -14.265], [6.993, 7.018, -14.252], [4.973, 2.997, -14.241], [2.971, 5.005, -14.197], [2.973, 2.977, -14.182], [0.978, 5.004, -14.161], [0.971, 2.977, -14.151], [2.971, 6.964, -14.011], [0.997, 1.044, -14.004], [0.981, 6.979, -14.005], [2.973, 1.019, -13.999], [6.05, 1.911, -13.25], [5.981, 5.974, -13.217], [7.794, 0.082, -13.127], [7.905, 4.004, -13.076], [4.15, 7.995, -13.058], [3.97, 4.005, -13.048], [2.011, 5.779, -12.888], [2.006, 2.193, -12.871], [2.238, 3.995, -12.369], [7.833, 6.042, -11.512], [7.846, 2.022, -11.478], [4.212, 1.975, -11.48], [6.01, 4.033, -11.483], [4.181, 6.029, -11.456], [1.992, 6.003, -10.116], [2.027, 2.001, -10.111], [6.045, 6.036, -9.739], [6.032, 1.988, -9.735], [2.001, 4.004, -8.662], [2.002, 8.012, -8.666], [6.018, -0.001, -8.414], [6.014, 4.009, -8.391], [3.926, -0.004, -7.1], [0.084, -0.002, -7.096], [0.089, 4.006, -7.093], [3.917, 4.01, -7.095], [3.99, 6.013, -5.693], [3.989, 2.002, -5.696], [8.041, 6.011, -5.693], [8.04, 2.001, -5.691], [6.015, 2.005, -4.253], [6.015, 6.015, -4.253], [2.005, 2.005, -4.253], [2.005, 6.015, -4.253], [6.015, 4.01, -2.835], [6.015, 0.0, -2.835], [2.005, 4.01, -2.835], [2.005, 0.0, -2.835], [0.0, 0.0, -1.418], [0.0, 4.01, -1.418], [4.01, 0.0, -1.418], [4.01, 4.01, -1.418], [0.0, 2.005, 0.0], [0.0, 6.015, 0.0], [4.01, 2.005, 0.0], [4.01, 6.015, 0.0], [2.005, 6.015, 1.418], [2.005, 2.005, 1.418], [6.015, 6.015, 1.418], [6.015, 2.005, 1.418], [2.005, 0.0, 2.835], [2.005, 4.01, 2.835], [6.015, 0.0, 2.835], [6.015, 4.01, 2.835], [4.01, 4.01, 4.253], [4.01, 0.0, 4.253], [8.019, 4.01, 4.253], [8.019, 0.0, 4.253], [4.006, 6.009, 5.683], [4.012, 2.01, 5.688], [8.023, 6.015, 5.688], [8.015, 2.003, 5.682], [6.011, 6.005, 7.082], [1.999, 2.013, 7.082], [6.019, 2.023, 7.097], [2.009, 6.019, 7.099], [5.975, 8.014, 8.497], [2.013, 0.016, 8.521], [1.971, 4.006, 8.526], [6.03, 4.022, 8.55], [7.984, 7.978, 9.838], [3.982, 3.948, 9.875], [4.002, 0.008, 9.931], [-0.001, 4.023, 9.976], [4.03, 5.966, 11.358], [0.058, 1.92, 11.372], [4.184, 2.029, 11.424], [0.181, 6.11, 11.426], [6.375, 4.109, 12.327], [1.999, 3.624, 12.366], [2.416, 0.085, 12.404], [5.953, 7.668, 12.416], [0.031, 3.977, 12.895], [6.029, 5.989, 12.906], [2.056, 1.938, 12.912], [3.682, 4.028, 12.975], [4.095, 7.933, 12.985], [7.652, 0.027, 13.021], [6.184, 2.45, 13.053], [2.164, 6.43, 13.076], [4.934, 5.059, 14.028], [1.025, 5.124, 14.033], [5.036, 1.098, 14.054], [0.909, 1.013, 14.053], [0.982, 3.01, 14.071], [7.069, 4.99, 14.072], [4.889, 3.15, 14.08], [0.868, 7.157, 14.085], [3.063, 0.971, 14.104], [2.928, 5.178, 14.103], [6.887, 1.173, 14.116], [2.922, 2.971, 14.152], [6.877, 6.96, 14.163], [4.026, 6.142, 15.128], [6.002, 4.054, 15.151], [1.988, 0.032, 15.161], [7.985, 2.093, 15.168], [5.93, 0.034, 15.174], [1.952, 4.069, 15.175], [8.0, 6.039, 15.182], [4.004, 2.03, 15.182], [3.0, 5.094, 16.24], [4.976, 5.073, 16.253], [2.996, 7.071, 16.257], [0.96, 1.053, 16.268], [6.979, 1.057, 16.268], [6.987, 3.068, 16.269], [6.986, 7.062, 16.271], [2.982, 3.056, 16.265], [4.988, 3.069, 16.268], [0.969, 7.072, 16.271], [2.982, 1.044, 16.277], [6.989, 5.053, 16.278], [4.987, 7.062, 16.288], [0.976, 3.056, 16.283], [0.981, 5.067, 16.287], [4.991, 1.054, 16.295], [3.976, 0.052, 17.368], [1.986, 6.073, 17.34], [3.975, 4.068, 17.336], [1.983, 2.061, 17.354], [7.984, 0.052, 17.345], [5.993, 6.065, 17.36], [7.99, 4.062, 17.362], [5.99, 2.067, 17.352], [4.989, 7.066, 18.438], [2.981, 5.067, 18.428], [4.978, 3.068, 18.428], [2.978, 1.058, 18.439], [0.973, 7.07, 18.426], [6.994, 5.063, 18.44], [0.979, 3.057, 18.436], [6.989, 1.056, 18.432], [0.982, 5.068, 18.432], [6.992, 3.059, 18.437], [0.972, 1.052, 18.427], [6.992, 7.066, 18.438], [4.983, 5.06, 18.429], [2.984, 3.062, 18.431], [4.989, 1.057, 18.437], [2.979, 7.066, 18.437], [1.974, 0.052, 19.512], [8.0, 6.068, 19.516], [1.981, 4.063, 19.512], [7.994, 2.056, 19.516], [5.992, 0.051, 19.513], [3.985, 6.065, 19.517], [5.989, 4.062, 19.514], [3.984, 2.064, 19.514], [2.974, 7.063, 20.593], [0.98, 5.064, 20.596], [2.979, 3.061, 20.596], [0.97, 1.046, 20.597], [6.998, 7.069, 20.594], [4.994, 5.068, 20.595], [6.998, 3.063, 20.598], [4.992, 1.054, 20.592], [7.0, 5.06, 20.592], [4.993, 3.058, 20.595], [6.999, 1.045, 20.599], [4.996, 7.06, 20.595], [2.978, 5.067, 20.597], [0.973, 3.063, 20.595], [2.977, 1.053, 20.591], [0.978, 7.066, 20.597], [7.998, 0.037, 21.69], [6.014, 6.066, 21.682], [7.999, 4.074, 21.686], [5.999, 2.055, 21.679], [3.986, 0.049, 21.667], [1.967, 6.068, 21.69], [3.988, 4.064, 21.675], [1.97, 2.057, 21.675]]}, "structure_relaxed_in_r2scan": {"lattice_angstrom": [[8.019, 0.0, 0.0], [0.0, 8.019, 0.0], [-2.011, -1.931, 39.124]], "species": ["H", "H", "H", "H", "H", "H", "H", "H", "H", "H", "H", "H", "H", "H", "H", "H", "V", "V", "V", "V", "V", "V", "V", "V", "H", "H", "H", "H", "H", "H", "H", "H", "H", "H", "H", "H", "H", "H", "H", "V", "V", "V", "V", "V", "V", "V", "V", "H", "As", "As", "As", "V", "As", "Ga", "Ga", "Ga", "Ga", "As", "As", "As", "As", "Ga", "Ga", "Ga", "Ga", "As", "As", "As", "As", "Ga", "Ga", "Ga", "Ga", "As", "As", "As", "As", "Ga", "Ga", "Ga", "Ga", "As", "As", "As", "As", "Ga", "Ga", "Ga", "Ga", "As", "As", "As", "As", "Ga", "Ga", "Ga", "Ga", "As", "As", "As", "As", "Ga", "Ga", "Ga", "Ga", "As", "As", "As", "As", "Ga", "Ga", "Ga", "Ga", "As", "As", "As", "As", "H", "H", "H", "H", "V", "V", "V", "V", "V", "V", "V", "V", "H", "H", "H", "H", "H", "H", "H", "H", "H", "H", "H", "H", "H", "V", "V", "V", "V", "V", "V", "V", "V", "H", "H", "H", "H", "H", "H", "H", "H", "H", "H", "H", "H", "H", "H", "H", "H", "V", "V", "V", "V", "V", "V", "V", "V", "H", "H", "H", "H", "H", "H", "H", "H", "H", "H", "H", "H", "H", "H", "H", "H", "V", "V", "V", "V", "V", "V", "V", "V", "H", "H", "H", "H", "H", "H", "H", "H", "H", "H", "H", "H", "H", "H", "H", "H", "V", "V", "V", "V", "V", "V", "V", "V"], "cartesian_positions_angstrom": [[4.96, 2.968, -16.386], [7.002, 0.99, -16.35], [4.962, 5.015, -16.377], [2.955, 4.976, -16.34], [0.993, 4.982, -16.338], [2.961, 3.01, -16.335], [7.007, 6.994, -16.362], [4.984, 0.983, -16.362], [7.026, 2.96, -16.374], [7.026, 5.017, -16.375], [0.98, 2.988, -16.325], [4.988, 6.999, -16.359], [1.035, 7.06, -16.28], [1.025, 0.944, -16.28], [2.929, 7.06, -16.281], [2.936, 0.939, -16.286], [5.99, 3.984, -15.376], [6.008, -0.011, -15.306], [3.939, 6.011, -15.31], [1.964, 3.991, -15.226], [0.026, 6.021, -15.292], [3.954, 1.976, -15.306], [8.012, 1.947, -15.271], [1.98, 8.02, -15.045], [7.018, 4.968, -14.308], [7.0, 2.984, -14.283], [4.94, 4.946, -14.29], [5.016, 1.0, -14.273], [4.988, 6.981, -14.264], [6.994, 6.996, -14.246], [4.965, 3.008, -14.262], [2.999, 5.011, -14.147], [3.001, 2.978, -14.148], [0.968, 5.019, -14.107], [0.956, 2.981, -14.122], [2.992, 6.973, -13.964], [0.952, 1.042, -13.974], [0.963, 6.995, -13.948], [2.994, 1.026, -13.961], [6.024, 1.979, -13.236], [5.982, 5.916, -13.259], [7.701, 0.113, -13.128], [7.864, 3.999, -13.085], [4.222, 8.022, -13.084], [4.035, 3.998, -13.039], [2.029, 5.797, -12.873], [1.999, 2.184, -12.895], [2.249, 4.0, -12.314], [7.822, 6.052, -11.538], [7.858, 2.031, -11.463], [4.188, 1.965, -11.459], [6.0, 4.032, -11.439], [4.218, 6.059, -11.471], [2.002, 5.994, -10.156], [2.017, 2.007, -10.105], [6.067, 6.066, -9.757], [6.033, 1.96, -9.76], [2.009, 4.014, -8.637], [2.002, 8.001, -8.662], [6.022, 0.002, -8.377], [6.016, 4.01, -8.402], [3.918, -0.004, -7.101], [0.096, -0.002, -7.092], [0.082, 4.007, -7.109], [3.933, 4.011, -7.106], [3.993, 6.012, -5.678], [3.991, 2.005, -5.682], [8.038, 6.009, -5.678], [8.04, 2.007, -5.678], [6.015, 2.005, -4.253], [6.015, 6.015, -4.253], [2.005, 2.005, -4.253], [2.005, 6.015, -4.253], [6.015, 4.01, -2.835], [6.015, 0.0, -2.835], [2.005, 4.01, -2.835], [2.005, 0.0, -2.835], [0.0, 0.0, -1.418], [0.0, 4.01, -1.418], [4.01, 0.0, -1.418], [4.01, 4.01, -1.418], [0.0, 2.005, 0.0], [0.0, 6.015, 0.0], [4.01, 2.005, 0.0], [4.01, 6.015, 0.0], [2.005, 6.015, 1.418], [2.005, 2.005, 1.418], [6.015, 6.015, 1.418], [6.015, 2.005, 1.418], [2.005, 0.0, 2.835], [2.005, 4.01, 2.835], [6.015, 0.0, 2.835], [6.015, 4.01, 2.835], [4.01, 4.01, 4.253], [4.01, 0.0, 4.253], [8.019, 4.01, 4.253], [8.019, 0.0, 4.253], [4.018, 6.002, 5.67], [4.027, 2.015, 5.671], [8.031, 6.012, 5.674], [8.022, 2.005, 5.669], [6.022, 5.98, 7.093], [2.015, 2.02, 7.075], [6.028, 2.031, 7.11], [2.021, 5.998, 7.099], [5.993, 8.006, 8.469], [2.056, 0.011, 8.474], [1.959, 3.996, 8.528], [6.072, 4.013, 8.576], [8.029, 7.981, 9.776], [3.989, 3.953, 9.875], [4.03, 0.004, 9.938], [0.032, 4.005, 10.094], [4.004, 5.968, 11.353], [-0.004, 1.75, 11.478], [4.143, 2.028, 11.428], [0.153, 6.266, 11.517], [6.407, 4.122, 12.198], [1.975, 3.599, 12.287], [2.421, 0.115, 12.373], [5.92, 7.646, 12.487], [0.112, 3.997, 12.719], [5.988, 5.936, 12.939], [2.026, 1.902, 12.971], [3.716, 4.068, 13.015], [4.116, 7.962, 13.021], [7.606, 0.042, 13.269], [6.079, 2.508, 13.032], [2.117, 6.469, 13.102], [4.908, 5.072, 14.045], [1.024, 5.118, 13.958], [5.023, 1.145, 14.048], [0.898, 1.039, 14.111], [0.924, 3.032, 14.022], [7.102, 4.934, 14.003], [4.84, 3.157, 14.079], [0.859, 7.138, 14.139], [3.054, 0.964, 14.122], [2.916, 5.218, 14.088], [6.847, 1.332, 14.154], [2.913, 2.968, 14.105], [6.774, 6.872, 14.222], [3.993, 6.143, 15.166], [5.983, 4.052, 15.111], [1.96, 0.041, 15.204], [7.991, 2.113, 15.22], [5.967, 0.087, 15.202], [1.977, 4.076, 15.142], [7.987, 6.015, 15.202], [3.977, 2.052, 15.206], [2.986, 5.09, 16.227], [4.975, 5.072, 16.226], [2.981, 7.086, 16.267], [0.951, 1.057, 16.278], [6.981, 1.082, 16.286], [6.971, 3.098, 16.251], [6.984, 7.068, 16.271], [2.964, 3.076, 16.261], [4.984, 3.086, 16.253], [0.952, 7.06, 16.281], [2.975, 1.045, 16.278], [6.969, 5.04, 16.259], [4.995, 7.081, 16.27], [1.009, 3.078, 16.264], [1.001, 5.06, 16.261], [4.982, 1.088, 16.299], [3.979, 0.056, 17.368], [1.979, 6.069, 17.344], [3.968, 4.077, 17.328], [1.984, 2.053, 17.352], [7.972, 0.056, 17.36], [5.986, 6.062, 17.354], [8.001, 4.068, 17.345], [5.986, 2.09, 17.358], [4.989, 7.069, 18.442], [2.977, 5.069, 18.431], [4.974, 3.085, 18.433], [2.976, 1.054, 18.445], [0.973, 7.073, 18.431], [6.994, 5.065, 18.433], [0.981, 3.061, 18.432], [6.981, 1.068, 18.442], [0.98, 5.069, 18.432], [6.997, 3.078, 18.442], [0.971, 1.054, 18.437], [6.981, 7.065, 18.44], [4.978, 5.065, 18.431], [2.979, 3.068, 18.425], [4.992, 1.065, 18.439], [2.974, 7.074, 18.439], [1.971, 0.052, 19.528], [7.995, 6.072, 19.52], [1.975, 4.065, 19.518], [7.994, 2.064, 19.525], [5.989, 0.052, 19.528], [3.977, 6.073, 19.522], [5.99, 4.074, 19.526], [3.981, 2.066, 19.517], [2.968, 7.061, 20.618], [0.968, 5.069, 20.616], [2.975, 3.063, 20.606], [0.96, 1.052, 20.618], [7.001, 7.072, 20.621], [4.992, 5.084, 20.617], [7.001, 3.075, 20.616], [4.986, 1.062, 20.607], [6.996, 5.077, 20.62], [4.991, 3.064, 20.606], [7.003, 1.052, 20.618], [4.991, 7.061, 20.616], [2.968, 5.078, 20.615], [0.96, 3.076, 20.617], [2.975, 1.061, 20.608], [0.963, 7.072, 20.624], [7.99, 0.048, 21.728], [6.009, 6.077, 21.721], [7.985, 4.085, 21.725], [6.0, 2.061, 21.69], [3.982, 0.049, 21.688], [1.952, 6.068, 21.718], [3.982, 4.069, 21.688], [1.96, 2.065, 21.691]]}}, {"contact_face": "(110)", "contact_strains_percent": [1.6, -4.2], "area_angstrom2": 96.5, "formula": "H139As55Ga48V73", "electron_barrier_eV": 0.57, "hole_barrier_eV": 0.66, "interface_energy_J_per_m2": 1.39, "rough_electron_barriers_at_the_semiconductors_upper_and_lower_faces_from_the_field_in_its_middle_eV": [0.33, 0.81], "k_mesh": [4, 2, 1], "largest_force_eV_per_angstrom": 0.256, "relaxation_settled": true, "thickest_mixed_layer_angstrom": 0.6, "contact_atoms": 212, "contact_atoms_over_3.6_angstrom_from_the_semiconductors": 141, "structure_from_the_learned_potential": {"lattice_angstrom": [[8.019, 0.0, 0.0], [0.0, 12.029, 0.0], [-1.932, -4.924, 38.34]], "species": ["H", "H", "H", "H", "H", "V", "H", "V", "V", "V", "H", "H", "H", "H", "V", "V", "V", "V", "H", "H", "H", "H", "H", "H", "H", "V", "H", "H", "H", "V", "V", "H", "H", "H", "H", "V", "V", "H", "H", "H", "H", "H", "H", "H", "H", "V", "V", "V", "H", "V", "V", "H", "V", "H", "H", "V", "H", "H", "H", "H", "H", "H", "H", "H", "H", "V", "V", "V", "V", "H", "H", "As", "As", "As", "As", "As", "As", "As", "Ga", "Ga", "Ga", "Ga", "Ga", "Ga", "As", "As", "As", "As", "As", "As", "Ga", "Ga", "Ga", "Ga", "Ga", "Ga", "As", "As", "As", "As", "As", "As", "Ga", "Ga", "Ga", "Ga", "Ga", "Ga", "As", "As", "As", "As", "As", "As", "Ga", "Ga", "Ga", "Ga", "Ga", "Ga", "As", "As", "As", "As", "As", "As", "Ga", "Ga", "Ga", "Ga", "Ga", "Ga", "As", "As", "As", "As", "As", "As", "Ga", "Ga", "Ga", "Ga", "Ga", "Ga", "As", "As", "As", "As", "As", "As", "Ga", "Ga", "Ga", "Ga", "Ga", "Ga", "As", "As", "As", "As", "As", "As", "Ga", "Ga", "Ga", "Ga", "Ga", "Ga", "V", "As", "As", "As", "As", "As", "As", "H", "V", "V", "H", "V", "V", "H", "H", "H", "H", "H", "H", "H", "V", "H", "V", "H", "V", "V", "H", "V", "V", "V", "V", "H", "H", "H", "H", "H", "H", "V", "H", "H", "H", "H", "H", "V", "V", "H", "V", "H", "H", "H", "H", "H", "H", "V", "H", "H", "V", "V", "H", "V", "H", "H", "V", "H", "H", "H", "H", "V", "V", "V", "H", "H", "H", "H", "H", "H", "H", "H", "H", "H", "H", "H", "H", "V", "V", "V", "V", "V", "V", "V", "V", "H", "H", "H", "H", "H", "H", "H", "H", "H", "H", "H", "H", "H", "H", "H", "H", "V", "V", "V", "V", "V", "V", "V", "V", "H", "H", "H", "H", "H", "H", "H", "H", "H", "H", "H", "H", "H", "H", "H", "H", "V", "V", "V", "V", "V", "V", "V", "V", "H", "H", "H", "H", "H", "H", "H", "H"], "cartesian_positions_angstrom": [[7.039, 12.021, -16.498], [4.967, -0.008, -16.471], [4.983, 3.013, -16.402], [4.983, 9.004, -16.407], [7.03, 3.019, -16.403], [0.017, 1.515, -16.422], [7.029, 8.996, -16.408], [3.986, 1.507, -16.419], [3.984, 10.508, -16.423], [0.016, 10.5, -16.424], [0.997, 3.02, -16.372], [3.008, 3.014, -16.374], [0.998, 8.995, -16.377], [3.005, 9.001, -16.379], [3.998, 4.518, -16.349], [0.002, 7.498, -16.352], [3.998, 7.499, -16.352], [0.002, 4.518, -16.348], [5.008, 6.009, -16.337], [7.01, 6.008, -16.337], [1.029, -0.008, -16.366], [1.008, 6.008, -16.331], [2.994, 6.008, -16.332], [2.982, -0.007, -16.354], [6.946, 1.569, -14.993], [6.022, 12.022, -15.01], [6.947, 10.448, -14.994], [5.045, 1.514, -14.983], [5.043, 10.502, -14.985], [6.003, 3.051, -14.906], [6.003, 8.966, -14.909], [1.039, 1.524, -14.912], [2.991, 1.504, -14.909], [2.991, 10.513, -14.909], [1.039, 10.492, -14.914], [2.003, 3.017, -14.852], [2.003, 8.999, -14.856], [7.03, 4.516, -14.845], [7.03, 7.5, -14.848], [4.983, 4.522, -14.844], [4.983, 7.494, -14.847], [0.987, 4.504, -14.836], [0.987, 7.512, -14.839], [3.017, 4.507, -14.834], [3.018, 7.509, -14.836], [6.008, 6.009, -14.783], [1.999, 6.008, -14.773], [2.01, -0.006, -14.733], [7.818, 12.021, -14.677], [7.923, 1.344, -13.497], [7.925, 10.667, -13.496], [5.058, 2.948, -13.458], [4.101, 1.358, -13.477], [5.06, 9.068, -13.46], [6.957, 2.945, -13.46], [4.104, 10.653, -13.476], [6.956, 9.066, -13.462], [1.017, 2.911, -13.423], [1.017, 9.104, -13.426], [2.987, 2.91, -13.421], [2.988, 9.1, -13.424], [5.038, 6.008, -13.339], [6.983, 6.004, -13.34], [1.029, 6.008, -13.328], [2.969, 6.004, -13.324], [8.015, 4.442, -13.248], [8.015, 7.57, -13.25], [4.005, 4.448, -13.245], [4.006, 7.566, -13.248], [2.983, 12.02, -13.174], [1.051, 12.022, -13.1], [5.989, 12.018, -12.536], [-0.002, 2.613, -11.355], [8.017, 9.401, -11.357], [4.016, 2.619, -11.349], [4.018, 9.397, -11.351], [8.018, 6.008, -11.274], [4.017, 6.009, -11.27], [2.006, 9.851, -10.007], [2.006, 2.168, -10.005], [6.018, 2.184, -9.974], [6.018, 9.831, -9.972], [2.006, 6.009, -9.831], [6.019, 6.007, -9.819], [2.008, 12.023, -8.738], [6.018, 12.023, -8.733], [2.007, 4.025, -8.417], [2.006, 7.995, -8.418], [6.018, 7.981, -8.392], [6.018, 4.035, -8.392], [0.002, -0.002, -7.238], [4.014, -0.002, -7.239], [4.008, 4.011, -7.023], [0.008, 4.011, -7.022], [0.008, 8.015, -7.022], [4.007, 8.015, -7.023], [4.009, 1.958, -5.698], [4.007, 6.012, -5.627], [4.009, 10.066, -5.698], [8.021, 1.958, -5.697], [8.023, 6.012, -5.626], [8.021, 10.067, -5.697], [6.015, 10.024, -4.253], [6.015, 2.005, -4.253], [6.015, 6.015, -4.253], [2.005, 10.024, -4.253], [2.005, 2.005, -4.253], [2.005, 6.015, -4.253], [6.015, 0.0, -2.835], [6.015, 4.01, -2.835], [6.015, 8.019, -2.835], [2.005, 12.029, -2.835], [2.005, 4.01, -2.835], [2.005, 8.019, -2.835], [0.0, 8.019, -1.418], [0.0, 0.0, -1.418], [0.0, 4.01, -1.418], [4.01, 8.019, -1.418], [4.01, 0.0, -1.418], [4.01, 4.01, -1.418], [0.0, 10.024, 0.0], [0.0, 2.005, 0.0], [0.0, 6.015, 0.0], [4.01, 10.024, 0.0], [4.01, 2.005, 0.0], [4.01, 6.015, 0.0], [2.005, 6.015, 1.418], [2.005, 10.024, 1.418], [2.005, 2.005, 1.418], [6.015, 6.015, 1.418], [6.015, 10.024, 1.418], [6.015, 2.005, 1.418], [2.005, 8.019, 2.835], [2.005, 12.029, 2.835], [2.005, 4.01, 2.835], [6.015, 8.019, 2.835], [6.015, 12.029, 2.835], [6.015, 4.01, 2.835], [4.01, 4.01, 4.253], [4.01, 8.019, 4.253], [4.01, 0.0, 4.253], [8.019, 4.01, 4.253], [8.019, 8.019, 4.253], [8.019, 0.0, 4.253], [4.024, 6.047, 5.672], [3.998, 10.026, 5.703], [4.02, 1.971, 5.672], [8.007, 6.041, 5.684], [8.03, 10.026, 5.704], [8.004, 1.973, 5.677], [2.004, 1.856, 7.045], [2.013, 6.172, 7.049], [6.009, 1.922, 7.11], [6.008, 6.095, 7.116], [6.013, 10.035, 7.108], [2.004, 10.032, 7.155], [2.001, 4.009, 8.207], [5.941, 4.002, 8.397], [6.026, 8.089, 8.6], [6.011, 11.973, 8.617], [1.998, 11.987, 8.652], [2.009, 8.076, 8.648], [0.096, 4.03, 9.589], [3.772, 3.947, 9.766], [4.05, 7.971, 10.059], [4.025, 0.032, 10.083], [7.997, 7.978, 10.082], [7.992, 0.077, 10.092], [5.993, 4.011, 11.107], [-0.001, 5.825, 11.241], [-0.003, 2.238, 11.245], [4.034, 5.842, 11.272], [3.995, 2.102, 11.398], [4.071, 10.027, 11.724], [0.062, 10.046, 11.729], [5.089, 4.052, 12.92], [6.054, 5.615, 12.937], [6.08, 2.488, 12.96], [7.044, 4.066, 12.981], [2.046, 5.65, 13.004], [1.981, 2.522, 13.013], [5.119, 0.887, 13.01], [7.086, 0.918, 13.032], [5.079, 7.211, 13.028], [1.058, 4.103, 13.025], [2.989, 4.088, 13.037], [7.041, 7.2, 13.052], [1.065, 7.236, 13.054], [6.068, 8.784, 13.07], [1.281, 0.835, 13.07], [6.099, 11.362, 13.085], [3.014, 7.238, 13.072], [2.1, 11.195, 13.094], [2.046, 8.824, 13.106], [6.091, 10.073, 14.206], [4.07, 10.12, 14.353], [0.042, 10.092, 14.369], [0.142, 1.062, 14.45], [4.072, 1.099, 14.441], [3.095, 11.638, 14.464], [7.075, 5.612, 14.47], [3.085, 2.578, 14.471], [5.059, 2.59, 14.475], [5.044, 5.608, 14.472], [7.113, 2.554, 14.48], [4.048, 4.094, 14.472], [5.044, 11.64, 14.504], [1.069, 11.55, 14.502], [3.094, 5.608, 14.491], [7.141, 11.637, 14.51], [5.022, 8.577, 14.507], [4.056, 7.109, 14.49], [0.058, 7.1, 14.496], [7.111, 8.56, 14.509], [0.045, 4.1, 14.496], [1.007, 5.603, 14.505], [3.093, 8.62, 14.518], [1.01, 2.606, 14.53], [1.027, 8.604, 14.53], [3.091, 10.112, 15.952], [1.052, 10.114, 15.958], [2.06, 5.6, 15.948], [7.097, 1.088, 15.957], [5.061, 1.087, 15.96], [2.076, 2.585, 15.962], [6.079, 2.576, 15.961], [5.056, 10.116, 15.972], [6.066, 5.59, 15.959], [7.096, 10.112, 15.98], [5.077, 4.082, 15.968], [2.085, 11.611, 15.984], [3.081, 1.087, 15.976], [3.058, 4.095, 15.973], [1.076, 4.09, 15.979], [5.082, 7.096, 15.974], [6.078, 11.62, 15.996], [2.066, 8.616, 15.991], [6.074, 8.603, 15.992], [1.093, 1.078, 15.985], [1.074, 7.11, 15.981], [3.05, 7.108, 15.98], [7.06, 7.091, 15.984], [7.061, 4.084, 15.989], [3.081, 8.611, 17.471], [7.092, 8.61, 17.473], [3.081, 11.616, 17.482], [7.089, 11.613, 17.484], [3.076, 2.585, 17.468], [7.084, 2.582, 17.464], [3.073, 5.593, 17.45], [7.085, 5.592, 17.454], [0.066, 10.117, 17.472], [4.079, 10.116, 17.47], [0.067, 1.081, 17.461], [4.077, 1.084, 17.471], [0.065, 4.087, 17.464], [4.074, 4.087, 17.458], [0.06, 7.105, 17.457], [4.07, 7.105, 17.448], [1.058, 5.595, 17.455], [5.069, 5.593, 17.459], [1.054, 8.608, 17.473], [5.066, 8.609, 17.476], [1.071, 11.613, 17.476], [5.076, 11.615, 17.487], [1.069, 2.585, 17.466], [5.079, 2.585, 17.468], [1.069, 10.115, 18.974], [5.084, 10.114, 18.97], [1.063, 1.085, 18.976], [5.075, 1.085, 18.982], [1.069, 4.085, 18.961], [5.082, 4.085, 18.958], [1.067, 7.1, 18.951], [5.093, 7.1, 18.937], [6.083, 11.619, 18.985], [2.072, 11.618, 18.98], [6.082, 2.582, 18.971], [2.071, 2.584, 18.973], [6.084, 5.59, 18.949], [2.066, 5.591, 18.949], [6.085, 8.61, 18.961], [2.065, 8.61, 18.96], [7.083, 7.099, 18.959], [3.054, 7.1, 18.935], [7.085, 10.114, 18.974], [3.069, 10.113, 18.972], [7.093, 1.085, 18.978], [3.081, 1.086, 18.981], [7.084, 4.084, 18.963], [3.069, 4.087, 18.958], [7.088, 11.618, 20.483], [3.075, 11.617, 20.481], [7.085, 2.581, 20.475], [3.073, 2.584, 20.476], [7.104, 5.591, 20.435], [3.079, 5.588, 20.435], [7.107, 8.605, 20.442], [3.082, 8.609, 20.441], [4.077, 1.088, 20.498], [0.069, 1.087, 20.495], [4.077, 4.086, 20.464], [0.067, 4.082, 20.471], [4.073, 7.098, 20.409], [0.07, 7.098, 20.465], [4.077, 10.114, 20.47], [0.068, 10.118, 20.478], [5.068, 8.608, 20.441], [1.053, 8.606, 20.446], [5.08, 11.618, 20.485], [1.07, 11.618, 20.481], [5.082, 2.584, 20.477], [1.07, 2.583, 20.476], [5.07, 5.588, 20.434], [1.054, 5.59, 20.439]]}, "structure_relaxed_in_r2scan": {"lattice_angstrom": [[8.019, 0.0, 0.0], [0.0, 12.029, 0.0], [-1.934, -4.924, 38.351]], "species": ["H", "H", "H", "H", "H", "V", "H", "V", "V", "V", "H", "H", "H", "H", "V", "V", "V", "V", "H", "H", "H", "H", "H", "H", "H", "V", "H", "H", "H", "V", "V", "H", "H", "H", "H", "V", "V", "H", "H", "H", "H", "H", "H", "H", "H", "V", "V", "V", "H", "V", "V", "H", "V", "H", "H", "V", "H", "H", "H", "H", "H", "H", "H", "H", "H", "V", "V", "V", "V", "H", "H", "As", "As", "As", "As", "As", "As", "As", "Ga", "Ga", "Ga", "Ga", "Ga", "Ga", "As", "As", "As", "As", "As", "As", "Ga", "Ga", "Ga", "Ga", "Ga", "Ga", "As", "As", "As", "As", "As", "As", "Ga", "Ga", "Ga", "Ga", "Ga", "Ga", "As", "As", "As", "As", "As", "As", "Ga", "Ga", "Ga", "Ga", "Ga", "Ga", "As", "As", "As", "As", "As", "As", "Ga", "Ga", "Ga", "Ga", "Ga", "Ga", "As", "As", "As", "As", "As", "As", "Ga", "Ga", "Ga", "Ga", "Ga", "Ga", "As", "As", "As", "As", "As", "As", "Ga", "Ga", "Ga", "Ga", "Ga", "Ga", "As", "As", "As", "As", "As", "As", "Ga", "Ga", "Ga", "Ga", "Ga", "Ga", "V", "As", "As", "As", "As", "As", "As", "H", "V", "V", "H", "V", "V", "H", "H", "H", "H", "H", "H", "H", "V", "H", "V", "H", "V", "V", "H", "V", "V", "V", "V", "H", "H", "H", "H", "H", "H", "V", "H", "H", "H", "H", "H", "V", "V", "H", "V", "H", "H", "H", "H", "H", "H", "V", "H", "H", "V", "V", "H", "V", "H", "H", "V", "H", "H", "H", "H", "V", "V", "V", "H", "H", "H", "H", "H", "H", "H", "H", "H", "H", "H", "H", "H", "V", "V", "V", "V", "V", "V", "V", "V", "H", "H", "H", "H", "H", "H", "H", "H", "H", "H", "H", "H", "H", "H", "H", "H", "V", "V", "V", "V", "V", "V", "V", "V", "H", "H", "H", "H", "H", "H", "H", "H", "H", "H", "H", "H", "H", "H", "H", "H", "V", "V", "V", "V", "V", "V", "V", "V", "H", "H", "H", "H", "H", "H", "H", "H"], "cartesian_positions_angstrom": [[7.041, 12.019, -16.521], [4.982, -0.009, -16.479], [4.98, 3.005, -16.437], [4.982, 9.01, -16.443], [7.035, 3.012, -16.436], [0.012, 1.506, -16.452], [7.032, 9.0, -16.443], [3.985, 1.497, -16.443], [3.982, 10.515, -16.444], [0.013, 10.504, -16.455], [0.994, 3.011, -16.387], [3.01, 3.007, -16.392], [0.996, 9.001, -16.392], [3.005, 9.008, -16.397], [4.003, 4.511, -16.379], [-0.001, 7.502, -16.37], [4.001, 7.506, -16.376], [-0.001, 4.512, -16.372], [5.003, 6.01, -16.363], [7.015, 6.008, -16.361], [1.045, -0.009, -16.359], [0.999, 6.008, -16.346], [3.004, 6.009, -16.346], [2.956, -0.008, -16.333], [6.966, 1.572, -15.002], [6.052, 12.021, -15.053], [6.969, 10.443, -15.006], [5.055, 1.506, -15.008], [5.053, 10.509, -15.012], [6.004, 3.071, -14.967], [6.004, 8.947, -14.974], [1.034, 1.534, -14.896], [2.993, 1.496, -14.893], [2.995, 10.519, -14.895], [1.032, 10.481, -14.898], [2.008, 3.031, -14.888], [2.007, 8.985, -14.892], [7.042, 4.53, -14.831], [7.043, 7.488, -14.832], [4.972, 4.532, -14.835], [4.971, 7.486, -14.836], [0.98, 4.508, -14.827], [0.979, 7.506, -14.828], [3.028, 4.514, -14.83], [3.026, 7.502, -14.83], [6.008, 6.01, -14.843], [2.001, 6.008, -14.825], [1.99, -0.008, -14.708], [7.918, 12.023, -14.651], [7.917, 1.368, -13.505], [7.917, 10.648, -13.508], [5.078, 2.99, -13.482], [4.126, 1.394, -13.513], [5.081, 9.03, -13.486], [6.962, 2.973, -13.492], [4.128, 10.623, -13.515], [6.958, 9.044, -13.496], [1.012, 2.92, -13.446], [1.014, 9.097, -13.447], [2.999, 2.928, -13.446], [2.997, 9.094, -13.449], [5.028, 6.012, -13.391], [6.994, 6.01, -13.392], [1.015, 6.01, -13.383], [2.976, 6.011, -13.376], [8.019, 4.438, -13.25], [8.018, 7.579, -13.254], [4.005, 4.447, -13.253], [4.004, 7.574, -13.257], [3.057, 12.023, -13.143], [0.976, 12.022, -12.956], [5.974, 12.025, -12.572], [-0.011, 2.576, -11.336], [8.008, 9.442, -11.338], [4.008, 2.569, -11.334], [4.007, 9.451, -11.336], [8.013, 6.01, -11.261], [4.016, 6.012, -11.258], [1.995, 9.862, -10.003], [1.995, 2.16, -10.0], [6.008, 2.189, -9.961], [6.008, 9.834, -9.964], [2.005, 6.013, -9.839], [6.014, 6.013, -9.825], [2.002, 12.026, -8.717], [6.011, 12.026, -8.706], [2.004, 4.025, -8.412], [2.004, 8.001, -8.412], [6.015, 7.985, -8.381], [6.015, 4.041, -8.381], [-0.001, -0.002, -7.232], [4.006, -0.002, -7.232], [4.002, 4.011, -7.018], [0.007, 4.011, -7.017], [0.007, 8.015, -7.017], [4.002, 8.015, -7.018], [4.008, 1.959, -5.688], [4.006, 6.013, -5.621], [4.008, 10.068, -5.688], [8.02, 1.959, -5.688], [8.023, 6.013, -5.62], [8.02, 10.068, -5.688], [6.015, 10.024, -4.253], [6.015, 2.005, -4.253], [6.015, 6.015, -4.253], [2.005, 10.024, -4.253], [2.005, 2.005, -4.253], [2.005, 6.015, -4.253], [6.015, 0.0, -2.835], [6.015, 4.01, -2.835], [6.015, 8.019, -2.835], [2.005, 12.029, -2.835], [2.005, 4.01, -2.835], [2.005, 8.019, -2.835], [0.0, 8.019, -1.418], [0.0, 0.0, -1.418], [0.0, 4.01, -1.418], [4.01, 8.019, -1.418], [4.01, 0.0, -1.418], [4.01, 4.01, -1.418], [0.0, 10.024, 0.0], [0.0, 2.005, 0.0], [0.0, 6.015, 0.0], [4.01, 10.024, 0.0], [4.01, 2.005, 0.0], [4.01, 6.015, 0.0], [2.005, 6.015, 1.418], [2.005, 10.024, 1.418], [2.005, 2.005, 1.418], [6.015, 6.015, 1.418], [6.015, 10.024, 1.418], [6.015, 2.005, 1.418], [2.005, 8.019, 2.835], [2.005, 12.029, 2.835], [2.005, 4.01, 2.835], [6.015, 8.019, 2.835], [6.015, 12.029, 2.835], [6.015, 4.01, 2.835], [4.01, 4.01, 4.253], [4.01, 8.019, 4.253], [4.01, 0.0, 4.253], [8.019, 4.01, 4.253], [8.019, 8.019, 4.253], [8.019, 0.0, 4.253], [4.024, 6.044, 5.674], [4.006, 10.027, 5.695], [4.027, 1.977, 5.67], [8.003, 6.037, 5.684], [8.028, 10.028, 5.698], [8.005, 1.978, 5.678], [2.01, 1.855, 7.052], [2.011, 6.161, 7.062], [6.012, 1.924, 7.122], [6.006, 6.098, 7.129], [6.015, 10.035, 7.116], [2.01, 10.03, 7.145], [2.013, 4.001, 8.237], [5.954, 4.004, 8.411], [6.02, 8.088, 8.603], [6.021, 11.982, 8.619], [2.023, 11.986, 8.64], [2.001, 8.076, 8.637], [0.107, 4.037, 9.63], [3.808, 3.969, 9.78], [4.034, 7.996, 10.069], [4.045, 0.016, 10.112], [7.995, 8.018, 10.097], [8.015, 0.049, 10.086], [6.002, 4.005, 11.155], [0.02, 5.863, 11.25], [0.023, 2.208, 11.248], [4.009, 5.875, 11.274], [3.961, 2.09, 11.427], [4.094, 10.013, 11.754], [0.046, 10.066, 11.764], [5.106, 4.052, 12.882], [6.052, 5.671, 12.927], [6.101, 2.435, 12.953], [7.025, 4.063, 12.914], [2.022, 5.686, 12.964], [1.943, 2.507, 12.986], [5.141, 0.858, 12.976], [7.084, 0.875, 13.008], [5.085, 7.247, 12.998], [1.058, 4.093, 12.953], [2.959, 4.081, 12.942], [7.037, 7.23, 13.016], [1.065, 7.242, 13.004], [6.073, 8.793, 13.07], [1.281, 0.836, 13.014], [6.095, 11.364, 13.096], [2.993, 7.248, 13.01], [2.135, 11.184, 13.036], [2.032, 8.846, 13.075], [6.081, 10.074, 14.212], [4.092, 10.129, 14.389], [0.044, 10.086, 14.406], [0.14, 1.052, 14.476], [4.084, 1.127, 14.436], [3.106, 11.658, 14.429], [7.078, 5.608, 14.452], [3.049, 2.576, 14.424], [5.066, 2.601, 14.452], [5.037, 5.603, 14.454], [7.114, 2.547, 14.478], [4.045, 4.096, 14.467], [5.05, 11.668, 14.499], [1.089, 11.537, 14.458], [3.056, 5.597, 14.456], [7.147, 11.631, 14.496], [5.021, 8.574, 14.487], [4.038, 7.111, 14.494], [0.068, 7.101, 14.511], [7.11, 8.558, 14.492], [0.042, 4.097, 14.498], [1.037, 5.59, 14.475], [3.085, 8.639, 14.49], [1.038, 2.596, 14.501], [1.039, 8.606, 14.513], [3.095, 10.113, 15.958], [1.053, 10.114, 15.97], [2.058, 5.591, 15.952], [7.107, 1.094, 15.961], [5.069, 1.091, 15.949], [2.079, 2.587, 15.959], [6.079, 2.574, 15.962], [5.067, 10.123, 15.986], [6.07, 5.584, 15.95], [7.095, 10.104, 15.992], [5.071, 4.08, 15.942], [2.088, 11.614, 15.965], [3.093, 1.09, 15.954], [3.059, 4.092, 15.947], [1.069, 4.084, 15.964], [5.073, 7.085, 15.962], [6.09, 11.636, 15.983], [2.068, 8.608, 15.984], [6.07, 8.581, 15.971], [1.093, 1.077, 15.988], [1.073, 7.104, 15.99], [3.05, 7.101, 15.979], [7.065, 7.084, 15.983], [7.063, 4.08, 15.976], [3.081, 8.607, 17.47], [7.087, 8.604, 17.466], [3.08, 11.623, 17.471], [7.093, 11.616, 17.482], [3.072, 2.582, 17.459], [7.085, 2.58, 17.463], [3.068, 5.589, 17.446], [7.08, 5.589, 17.448], [0.069, 10.109, 17.493], [4.076, 10.117, 17.486], [0.072, 1.08, 17.477], [4.083, 1.088, 17.468], [0.065, 4.087, 17.455], [4.068, 4.084, 17.437], [0.058, 7.1, 17.466], [4.071, 7.097, 17.451], [1.058, 5.592, 17.452], [5.07, 5.586, 17.447], [1.056, 8.601, 17.471], [5.066, 8.603, 17.467], [1.076, 11.612, 17.466], [5.081, 11.62, 17.478], [1.072, 2.587, 17.457], [5.081, 2.589, 17.46], [1.072, 10.117, 18.981], [5.09, 10.115, 18.965], [1.067, 1.082, 18.982], [5.08, 1.082, 18.976], [1.066, 4.081, 18.957], [5.082, 4.08, 18.939], [1.067, 7.1, 18.953], [5.092, 7.099, 18.931], [6.086, 11.617, 18.983], [2.071, 11.617, 18.973], [6.083, 2.575, 18.965], [2.067, 2.577, 18.962], [6.082, 5.589, 18.943], [2.06, 5.588, 18.942], [6.084, 8.61, 18.959], [2.063, 8.612, 18.96], [7.078, 7.099, 18.958], [3.048, 7.098, 18.928], [7.082, 10.113, 18.978], [3.061, 10.114, 18.966], [7.092, 1.082, 18.983], [3.077, 1.085, 18.972], [7.081, 4.082, 18.957], [3.062, 4.083, 18.94], [7.086, 11.617, 20.483], [3.071, 11.618, 20.47], [7.081, 2.579, 20.474], [3.067, 2.578, 20.464], [7.102, 5.589, 20.427], [3.075, 5.581, 20.428], [7.105, 8.607, 20.437], [3.08, 8.614, 20.438], [4.076, 1.084, 20.481], [0.07, 1.084, 20.498], [4.074, 4.074, 20.439], [0.064, 4.077, 20.465], [4.066, 7.096, 20.407], [0.072, 7.097, 20.456], [4.075, 10.122, 20.447], [0.067, 10.119, 20.474], [5.064, 8.612, 20.434], [1.048, 8.608, 20.442], [5.083, 11.619, 20.475], [1.07, 11.615, 20.476], [5.085, 2.579, 20.468], [1.07, 2.582, 20.47], [5.066, 5.581, 20.424], [1.049, 5.587, 20.434]]}}], "notes_on_the_results": {"notes": ["in cells 1, 2, 3 and 4 the two interfaces together are rich in the semiconductor's anions, as the search could choose among a face's endings and add atoms; a real contact with fewer to draw on could have another barrier", "at electron barriers under 0.23 eV the Fermi level is inside r²SCAN's own conduction band, whose electrons may hold the barrier up", "the search could add or remove atoms at the chemical potentials given, as if from a reservoir, and the interface energy includes what that gained; had the two crystals been their only source, with pure elements left over, the same cells would give 1.74 J/m², or less if those elements reacted in turn", "the calculated gap is 0.2 to 0.4 eV narrower than the measured one"]}, "run_times": ["structure search with the learned potential PET-MAD, 7 runs (151 to 315 atoms): 1,027 to 3,559 s each on 16 vCPUs (AMD EPYC).", "r²SCAN relaxation in our DFT code, 3 runs (151 to 260 atoms): 228 to 1,314 s each on 16 vCPUs (AMD EPYC).", "r²SCAN single point in our DFT code (260 atoms): 570 s on 60 vCPUs (AMD EPYC).", "r²SCAN single point in our DFT code (151 atoms): 207 s on 16 vCPUs (AMD EPYC).", "r²SCAN single point in our DFT code, 2 runs (222 to 315 atoms): 204 to 208 s each on 60 vCPUs (AMD EPYC, Intel Xeon).", "r²SCAN relaxation in our DFT code (315 atoms): 331 s on 60 vCPUs (AMD EPYC)."]}